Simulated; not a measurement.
{"material": "amorphous SiO₂/largely crystalline HfO₂ with an oxide layer of 75% Rb and 25% Ga", "family": "dipole layers between amorphous silica and largely crystalline hafnia", "design": {"dopant": "Ga", "codopant": "Rb", "share": 75}, "added_cations_1e14_per_cm2": {"Ga": 1.81, "Rb": 5.44}, "method": "Learned potentials made this structure. NEP89 quenched the two films, and PET-MAD relaxed them, and then, with every mass set to 25 u, melted the middle of the stack at 5000 K, held it at 3200 K for 4.5 ps, cooled it to 1400 K in 9 ps and then to 100 K, and relaxed it. r²SCAN at 500 eV (PAW, Γ point, dipole correction) then relaxed it for up to 12 steps, towards 0.12 eV/Å. Atoms tagged 0 stayed where the potentials put them, and those tagged 2 moved as one body. The undoped stacks' and crystalline oxides' values were calculated beforehand in the DFT code, with the same PAW files. A threshold shift is the vacuum step of a blank, which is the same stack with a layer of HfO₂, less this stack's.", "check_against_measurements": "This method missed its check: for six elements, differences between mean shifts were 0.32 V off, where 0.25 was allowed and predicting no change gives 0.44. That supports a large change's direction, and not its size. The other quantities are unchecked. No measured shift was compared for Ga. No measured shift was compared for Rb.", "limits": "There is no silicon channel, gate metal or fixed charge, and the layer was put at the interface by hand. The potentials have no explicit long-range electrostatics. PET-MAD's energies favour large dipoles more than r²SCAN's do, so it probably exaggerates differences between layers. The slab's free faces can set its gap. The melt's height is fixed by an assumed volume for each oxide, which the added thickness mostly repeats.", "note": "This is one small glass. Its step scatters from glass to glass by 0.6 to 1.2 V, depending on the layer, so only the mean of many is a prediction. A state's shares are as the DFT code divides it among the atoms, and another division would give other shares.", "zero_of_the_shifts": "The blank only adds HfO₂ to HfO₂, which should shift nothing, yet its vacuum step lies 0.26 ± 0.05 V from that of the stack with no layer, for an unknown cause. So the zero of these shifts is unsure by about that much, and those from the blank were mostly more negative than the measured ones.", "threshold_shift_of_all_cells_V": {"mean": -1.394, "standard_error": 0.114, "cells": 125, "mean_from_the_stack_with_no_layer": -1.127}, "r2SCAN": {"vacuum_step_hafnia_less_silica_eV": -1.125, "slab_gap_eV": 2.879, "highest_filled_state_shares": {"Si": 0.04, "O": 0.94, "Hf": 0.0, "Rb": 0.02, "Ga": 0.0}, "lowest_empty_state_shares": {"Si": 0.0, "O": 0.4, "Hf": 0.59, "Rb": 0.0, "Ga": 0.0}, "threshold_shift_V": -0.383, "largest_force_left_eV_per_angstrom": 0.076, "dopants": {"Ga": {"effective_coordination_number": 3.91, "oxygen_bond_angstrom": 1.832, "share_of_its_oxygens_on_Si": 0.38, "share_of_its_oxygens_on_Hf": 0.62}, "Rb": {"effective_coordination_number": 5.84, "oxygen_bond_angstrom": 2.928, "share_of_its_oxygens_on_Si": 0.76, "share_of_its_oxygens_on_Hf": 0.24}}, "Si_O_Si_bridges": 45, "oxygens_on_one_Si": 7, "O_O_bonds": 0}, "structure_from_the_learned_potentials": {"cell_angstrom": [10.5, 10.5, 29.0], "elements": "Si O O O O O O Si O Si O O Si O Si Si O O O O O O O Si O Si Si Si O Si O O Si O Si O O O Si Si O O O O O O Si Si O O O O O O Si Si O O O O O Si Si O O O O Si O Si O Si O Hf Hf O Hf Hf Hf O O Hf Hf O O Hf Hf O Hf O O O O O O O Hf O Hf Hf O O O Hf O O O O O O Hf O O Hf O O O Hf O O O Hf O O O Hf O Hf O O O O O O O Hf Hf O Hf Hf O O O O O Rb Ga O O Rb Rb Ga Rb Rb O Rb O O", "tags": "00010101010100010110011010101001110000010110100111100011001011001011111012222121222122121121212221111221221122111111122222211221112121211221211111111111111111", "positions_angstrom": [[4.192, 7.309, 6.245], [10.113, 2.678, 6.921], [5.676, 0.878, 5.123], [3.643, 5.312, 12.186], [7.445, 2.252, 6.629], [4.289, 7.597, 12.805], [2.158, 2.069, 6.4], [5.668, 7.23, 13.592], [2.629, 6.923, 6.018], [0.87, 2.499, 12.662], [1.363, 6.406, 8.346], [1.172, 4.959, 10.543], [7.486, 5.762, 8.58], [6.693, 7.176, 8.467], [5.198, 10.013, 5.942], [8.096, 0.347, 9.826], [8.448, 8.192, 6.379], [7.638, 5.349, 10.165], [8.545, 7.361, 11.717], [10.499, 6.681, 5.978], [5.989, 3.708, 5.255], [3.215, 3.249, 10.669], [2.637, 7.19, 10.668], [3.377, 1.341, 7.196], [0.111, 8.93, 12.48], [1.363, 6.176, 6.718], [9.784, 10.322, 12.577], [5.959, 2.256, 6.006], [6.528, 8.606, 13.885], [1.162, 3.162, 7.081], [6.44, 9.789, 6.964], [8.464, 4.952, 12.744], [1.409, 6.437, 9.967], [9.178, 0.162, 11.109], [8.837, 1.728, 7.226], [5.156, 6.067, 5.886], [8.263, 9.516, 8.782], [6.666, 4.734, 7.626], [5.213, 7.354, 9.083], [9.856, 5.055, 13.607], [4.788, 8.552, 5.339], [5.023, 2.997, 12.556], [4.784, 5.937, 9.885], [4.737, 2.256, 7.106], [6.678, 0.61, 10.404], [1.644, 3.34, 8.637], [6.424, 5.077, 6.032], [7.942, 8.858, 14.696], [7.744, 9.239, 16.243], [2.379, 2.968, 13.077], [10.415, 3.54, 13.413], [8.926, 6.031, 7.896], [8.643, 1.626, 8.834], [3.774, 10.405, 6.612], [3.677, 3.681, 12.203], [7.724, 5.96, 11.713], [4.245, 7.67, 7.843], [7.83, 5.786, 5.531], [4.975, 8.2, 10.431], [1.404, 4.589, 6.395], [0.207, 6.269, 12.862], [10.148, 7.482, 11.923], [8.938, 6.659, 6.386], [8.978, 0.225, 6.614], [0.337, 0.991, 13.09], [2.813, 1.052, 8.693], [0.161, 7.374, 10.387], [1.702, 3.467, 10.188], [0.74, 2.475, 11.042], [4.118, 6.734, 11.298], [6.303, 6.294, 12.375], [8.029, 9.513, 7.171], [6.779, 4.867, 17.957], [9.531, 1.603, 23.45], [4.283, 9.437, 22.349], [0.784, 7.998, 23.873], [6.032, 1.602, 23.451], [0.719, 3.181, 18.716], [9.531, 6.853, 23.449], [4.221, 9.711, 20.253], [2.533, 8.32, 22.057], [7.78, 9.44, 22.352], [2.532, 6.849, 23.446], [4.36, 4.458, 19.953], [0.778, 5.557, 23.816], [0.782, 4.186, 22.348], [9.421, 5.89, 19.647], [7.777, 5.559, 23.822], [2.491, 0.58, 19.739], [0.816, 9.692, 20.178], [7.783, 2.752, 23.876], [2.704, 7.197, 18.197], [6.032, 3.072, 22.061], [0.73, 7.976, 16.385], [7.783, 8.001, 23.877], [4.281, 7.998, 23.875], [7.78, 4.189, 22.35], [2.295, 4.46, 18.298], [7.768, 8.616, 18.248], [6.002, 0.694, 19.734], [9.541, 1.93, 18.15], [2.532, 3.07, 22.055], [4.28, 2.748, 23.875], [4.272, 8.449, 18.672], [7.777, 0.31, 23.825], [9.52, 0.35, 21.865], [6.036, 2.244, 18.234], [5.931, 9.728, 18.319], [0.784, 2.748, 23.874], [2.527, 0.345, 21.864], [2.53, 5.841, 19.72], [7.709, 7.084, 19.817], [4.368, 6.994, 20.08], [4.065, 3.192, 18.326], [8.827, 7.533, 14.602], [0.673, 6.935, 19.69], [2.575, 9.703, 18.201], [0.782, 9.436, 22.348], [9.53, 8.324, 22.061], [6.027, 0.349, 21.865], [0.778, 0.307, 23.818], [4.282, 4.187, 22.348], [2.528, 5.595, 21.863], [7.804, 9.73, 20.095], [5.765, 7.164, 17.877], [6.032, 6.85, 23.449], [6.026, 5.598, 21.863], [6.094, 5.876, 19.699], [0.76, 1.725, 20.092], [4.456, 4.345, 16.755], [4.282, 0.307, 23.82], [7.801, 1.734, 20.029], [6.033, 8.323, 22.061], [2.369, 1.974, 18.085], [9.519, 5.599, 21.864], [7.856, 3.169, 18.601], [9.539, 0.504, 19.75], [9.531, 3.074, 22.061], [2.532, 1.6, 23.448], [0.937, 8.414, 18.31], [4.281, 5.556, 23.819], [9.581, 4.414, 18.3], [7.751, 4.462, 20.221], [0.746, 4.48, 20.28], [9.119, 7.028, 17.778], [0.974, 9.625, 8.496], [9.797, 6.898, 16.026], [4.208, 1.696, 19.886], [9.62, 9.6, 18.256], [3.908, 0.128, 10.96], [6.441, 1.07, 13.227], [5.677, 5.672, 16.642], [2.564, 5.816, 15.031], [5.75, 3.052, 9.712], [9.99, 5.256, 15.204], [0.341, 0.424, 15.936], [5.53, 6.416, 14.98], [8.713, 10.102, 13.82]]}, "structure_after_r2SCAN": {"cell_angstrom": [10.5, 10.5, 29.0], "elements": "Si O O O O O O Si O Si O O Si O Si Si O O O O O O O Si O Si Si Si O Si O O Si O Si O O O Si Si O O O O O O Si Si O O O O O O Si Si O O O O O Si Si O O O O Si O Si O Si O Hf Hf O Hf Hf Hf O O Hf Hf O O Hf Hf O Hf O O O O O O O Hf O Hf Hf O O O Hf O O O O O O Hf O O Hf O O O Hf O O O Hf O O O Hf O Hf O O O O O O O Hf Hf O Hf Hf O O O O O Rb Ga O O Rb Rb Ga Rb Rb O Rb O O", "tags": "00010101010100010110011010101001110000010110100111100011001011001011111012222121222122121121212221111221221122111111122222211221112121211221211111111111111111", "positions_angstrom": [[4.192, 7.309, 6.245], [10.113, 2.678, 6.921], [5.676, 0.878, 5.123], [3.623, 5.385, 12.172], [7.445, 2.252, 6.629], [4.13, 7.736, 12.683], [2.158, 2.069, 6.4], [5.577, 7.514, 13.355], [2.629, 6.923, 6.018], [0.796, 2.604, 12.617], [1.363, 6.406, 8.346], [1.148, 5.011, 10.538], [7.486, 5.762, 8.58], [6.693, 7.176, 8.467], [5.198, 10.013, 5.942], [8.114, 0.354, 9.799], [8.448, 8.192, 6.379], [7.604, 5.334, 10.156], [8.471, 7.433, 11.589], [10.499, 6.681, 5.978], [5.989, 3.708, 5.255], [3.183, 3.296, 10.7], [2.59, 7.246, 10.624], [3.377, 1.341, 7.196], [0.028, 8.981, 12.48], [1.363, 6.176, 6.718], [9.768, 10.421, 12.458], [5.959, 2.256, 6.006], [6.375, 8.926, 13.515], [1.162, 3.162, 7.081], [6.44, 9.789, 6.964], [8.298, 5.043, 12.724], [1.37, 6.483, 9.949], [9.316, 0.187, 10.944], [8.837, 1.728, 7.226], [5.156, 6.067, 5.886], [8.263, 9.516, 8.782], [6.666, 4.734, 7.626], [5.213, 7.354, 9.083], [9.729, 5.135, 13.519], [4.788, 8.552, 5.339], [4.931, 3.026, 12.644], [4.736, 5.952, 9.862], [4.737, 2.256, 7.106], [6.729, 0.63, 10.435], [1.644, 3.34, 8.637], [6.424, 5.077, 6.032], [7.744, 9.152, 14.386], [7.479, 9.573, 15.909], [2.266, 3.125, 13.08], [10.258, 3.597, 13.37], [8.926, 6.031, 7.896], [8.643, 1.626, 8.834], [3.774, 10.405, 6.612], [3.623, 3.757, 12.229], [7.626, 6.057, 11.638], [4.245, 7.67, 7.843], [7.83, 5.786, 5.531], [4.957, 8.223, 10.398], [1.404, 4.589, 6.395], [0.089, 6.318, 12.762], [10.06, 7.566, 11.844], [8.938, 6.659, 6.386], [8.978, 0.225, 6.614], [0.328, 1.068, 13.009], [2.813, 1.052, 8.693], [0.124, 7.441, 10.334], [1.686, 3.525, 10.178], [0.671, 2.574, 11.011], [4.065, 6.789, 11.233], [6.193, 6.471, 12.22], [8.029, 9.513, 7.171], [6.577, 5.243, 17.624], [9.302, 2.025, 23.04], [4.054, 9.858, 21.939], [0.555, 8.419, 23.464], [5.802, 2.023, 23.041], [0.493, 3.586, 18.308], [9.302, 7.274, 23.039], [3.987, 10.132, 19.842], [2.304, 8.742, 21.647], [7.551, 9.861, 21.942], [2.303, 7.271, 23.036], [4.132, 4.868, 19.535], [0.549, 5.978, 23.406], [0.553, 4.608, 21.938], [9.18, 6.282, 19.271], [7.548, 5.981, 23.413], [2.267, 0.984, 19.328], [0.599, 10.103, 19.77], [7.554, 3.173, 23.466], [2.487, 7.584, 17.802], [5.803, 3.494, 21.651], [0.49, 8.308, 16.028], [7.554, 8.422, 23.467], [4.052, 8.419, 23.465], [7.551, 4.611, 21.94], [2.08, 4.852, 17.882], [7.533, 8.994, 17.89], [5.776, 1.091, 19.323], [9.308, 2.308, 17.738], [2.303, 3.491, 21.646], [4.051, 3.17, 23.465], [4.044, 8.842, 18.286], [7.548, 0.732, 23.415], [9.291, 0.772, 21.455], [5.83, 2.614, 17.815], [5.698, 10.115, 17.928], [0.555, 3.17, 23.464], [2.298, 0.767, 21.454], [2.307, 6.233, 19.313], [7.472, 7.487, 19.475], [4.127, 7.414, 19.712], [3.83, 3.575, 17.924], [8.58, 7.784, 14.335], [0.445, 7.326, 19.292], [2.342, 10.098, 17.789], [0.553, 9.858, 21.938], [9.301, 8.746, 21.651], [5.798, 0.771, 21.455], [0.549, 0.729, 23.408], [4.052, 4.609, 21.938], [2.299, 6.017, 21.453], [7.568, 10.146, 19.695], [5.536, 7.535, 17.542], [5.803, 7.271, 23.04], [5.797, 6.02, 21.453], [5.86, 6.288, 19.339], [0.531, 2.132, 19.675], [4.276, 4.668, 16.337], [4.053, 0.728, 23.41], [7.577, 2.133, 19.65], [5.804, 8.744, 21.651], [2.142, 2.358, 17.669], [9.29, 6.021, 21.454], [7.639, 3.548, 18.236], [9.313, 0.902, 19.34], [9.302, 3.495, 21.651], [2.303, 2.022, 23.038], [0.715, 8.795, 17.936], [4.052, 5.977, 23.409], [9.349, 4.8, 17.934], [7.526, 4.863, 19.841], [0.541, 4.882, 19.867], [8.858, 7.386, 17.44], [0.993, 9.687, 8.598], [9.576, 7.183, 15.733], [3.982, 2.109, 19.472], [9.397, 9.97, 17.878], [4.158, 0.188, 11.159], [6.966, 2.304, 13.938], [5.488, 6.004, 16.35], [2.427, 6.314, 14.748], [5.714, 3.006, 9.708], [9.782, 5.453, 15.093], [0.4, 0.8, 15.719], [5.527, 6.768, 14.758], [8.58, 10.371, 13.587]]}, "run_times": ["melt and quench of 2 cells with the learned potential PET-MAD, 64 runs (158 atoms): 2,617 to 5,335 s each on 4 vCPUs (AMD EPYC, Intel Xeon).", "r²SCAN relaxation, 125 runs (158 atoms): 124 to 1,173 s each on 16 vCPUs (AMD EPYC, Intel Xeon).", "HSE06 single point, 4 runs (158 atoms): 615 to 832 s each on 16 vCPUs (Intel Xeon)."]}